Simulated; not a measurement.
{"formula": "SnH5C2PO3", "space_group": "Cc", "property": "band gap under pressure", "method": {"name": "r²SCAN+rVV10, from cells of slightly less and more volume with the shape and atoms relaxed, at 0 K", "program": "dft", "known_error": "In our tests of r²SCAN on nine mostly stiff crystals without moments, the gap's dE/d ln V was on average 1.0 eV from the measured one and its dE/dP 7 meV per GPa, though a soft crystal's error per GPa can be many times that."}, "notes": ["Its molecules, chains or layers are only weakly bound to one another, so the modulus, and any slope per GPa, is rough.", "The slopes leave out spin–orbit coupling, which can change them.", "The remaining notes are on the crystal's structure and ground state.", "The gap in r²SCAN+rVV10 is typically 20 to 30% too narrow, by our tests."], "structure": {"cell": {"a": 4.597, "b": 18.291, "c": 6.396, "beta": 99.19}, "sites": [["Sn", "4a", 0, 0.0707, 0], ["H", "4a", 0.0702, 0.2632, 0.188], ["H", "4a", 0.1562, 0.3739, 0.8399], ["H", "4a", 0.2418, 0.2433, 0.9662], ["H", "4a", 0.3222, 0.1696, 0.366], ["H", "4a", 0.411, 0.3044, 0.1615], ["C", "4a", 0.0313, 0.3497, 0.9548], ["C", "4a", 0.1988, 0.2866, 0.0749], ["P", "4a", 0.4401, 0.0774, 0.621], ["O", "4a", 0.2245, 0.4647, 0.2136], ["O", "4a", 0.231, 0.0273, 0.4747], ["O", "4a", 0.3017, 0.1122, 0.7995]], "relaxed_in": "r²SCAN+rVV10", "starting_structure": "a measured one from the Crystallography Open Database"}, "values": {"gap_slope_with_pressure_meV_per_GPa": -75.1, "gap_slope_with_log_volume_eV": 1.16, "least_direct_gap_slope_with_log_volume_eV": 1.6, "hydrostatic_bulk_modulus_GPa": 15.4}, "ground_state": {"method": "r²SCAN+rVV10", "program": "dft", "energy_above_hull_meV_per_atom": 17, "band_gap_eV": 4.33, "band_gap_with_spin_orbit_eV": 4.3, "magnetic_order": "none"}, "notes_on_the_results": {"notes": ["With 2% less and more volume (steps of 0.02 in ln V), and the shape and atoms relaxed, the pressure changes by +0.34 and −0.28 GPa, which is a bulk modulus of 15.4 GPa. Each 1% of volume changes a by 0.17%, b by 0.46% and c by 0.40%, and the angles too.", "The r²SCAN+rVV10 gap changes by −23 meV when squeezed and by +23 meV when stretched, so dE/d ln V is 1.16 eV and dE/dP is −75.1 meV per GPa.", "The least direct gap changes by −32 meV when squeezed and by +32 meV when stretched, so its dE/d ln V is 1.60 eV and its dE/dP is −103.5 meV per GPa."]}, "run_times": {"this_property": ["r²SCAN+rVV10 relaxation in a fixed cell, 7 runs (24 atoms, 162 k-points): from 16 s (1 step) to 52 s (9 steps) on 16 vCPUs (AMD EPYC), summing to 4.1 min.", "r²SCAN+rVV10 single point with band energies, 3 runs (24 atoms, 40 k-points, bands at 50 k-points): 10 to 11 s each on 16 vCPUs (AMD EPYC), summing to 31 s.", "Together these used 74 vCPU-minutes."]}}